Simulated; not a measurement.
{"formula": "K2AgCl4", "space_group": "P4/mmm", "property": "Bader charges", "method": {"name": "r²SCAN+rVV10, with Bader's analysis of the density", "program": "our DFT code", "known_error": "In our tests on over 100 crystals, our DFT code's and VASP's mean charges of an element differed by 0.01 e in the median, and by about 0.3 e at most, in perchlorates, where our DFT code's match a calculation with all the electrons."}, "notes": ["A Bader charge is not an oxidation state: in a salt it's usually smaller, and in an alloy it also counts how the atoms share the space.", "Our own script averages the atoms' charges, and gives any maximum of the density on a bond between two like atoms of a non-metal or metalloid to those atoms.", "The remaining notes are on the crystal's structure and ground state.", "Without a U, the gap in r²SCAN+rVV10 of a compound with moments on an open d shell can be several times too narrow.", "r²SCAN+rVV10 can choose the wrong magnetic order, or give one to a crystal that really has none."], "structure": {"cell": {"a": 7.179, "c": 3.942}, "sites": [["K", "2e", 0, 0.5, 0.5], ["Ag", "1a", 0, 0, 0], ["Cl", "4j", 0.2397, 0.2397, 0]], "relaxed_in": "r²SCAN+rVV10", "starting_structure": "a calculated one, made by putting other elements into a structure from the Materials Project or the Crystallography Open Database and relaxing it with the learned potential PET-OMat"}, "values": {"mean_charges_e": {"K": 0.86, "Ag": 0.75, "Cl": -0.62}, "mean_basin_volumes_Å3": {"K": 20.5, "Ag": 21.4, "Cl": 32.1}}, "ground_state": {"method": "r²SCAN+rVV10", "program": "our DFT code", "energy_above_hull_meV_per_atom": 33, "magnetic_order": "antiferromagnetic"}, "notes_on_the_results": {"notes": ["The basins leave out 6% of the cell, where the density is under 0.001 electrons per bohr³."]}, "run_times": {"this_property": ["Our DFT code, r²SCAN+rVV10 single point with Bader charges (14 atoms, 96 k-points, spin-polarised): 26 s on 16 vCPUs (Intel Xeon)."]}}